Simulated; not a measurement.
{"formula": "CuAmBr6", "space_group": "C2/m", "property": "magnetic ground state among collinear orders", "method": {"name": "r²SCAN+rVV10", "program": "dft", "known_error": "On compounds of Ce, Yb and the actinides in our tests, it told rightly whether a magnet has a net moment or is an antiferromagnet in 29 of 41, and gave moments to 30 of 43 that have no magnetic order."}, "notes": ["The moments are spins alone, and a site's is that within a sphere whose radius is about 0.4 of its atom's shortest bond.", "A label such as Br1 counts that element's sites, in the structure's order.", "The values with spin–orbit coupling rest on a further run, with no atom moved and the spins started along c. All the others leave it out.", "The polarisation is averaged over about 0.1 eV.", "Nearly all the compounds of Am from which the hull is built are copies of like elements' compounds, so a missing competing phase is likelier than usual.", "r²SCAN binds monovalent Cu in halides too weakly against divalent Cu and the metal, by 0.3 to 0.5 eV for each Cu atom in our tests against measurement. So it makes the real CuCl, CuBr and CuI unstable, and halides with less Cu too stable.", "A partly filled 5f shell has several states in r²SCAN, and a calculation can end in one that is up to 0.1 eV per atom above the lowest, with another gap and another ranking of the magnetic orders. In our tests against measurement, r²SCAN bound trivalent americium too weakly, by about 0.8 eV for each Am atom, and tetravalent by 0.4. So it can make americium divalent where it really isn't.", "The moments on americium are the spins alone, without the orbital moment. In trivalent americium, the usual kind, the orbital moment cancels the spin, so americium may really have no moment.", "The ground state's two gaps alone don't show whether spin–orbit coupling has inverted the bands.", "Without a U, r²SCAN+rVV10 can turn an insulating oxide or halide with moments into a metal.", "r²SCAN+rVV10 can give a metal moments that are too large, or that the real one lacks, and can choose the wrong order."], "caution": "Some of these results are doubtful; see the notes after them.", "values": {"magnetic_order": "ferrimagnetic", "kind_of_order_is_decided_in_this_method": false, "net_moment_μB_per_formula_unit": 4.0, "magnetisation_T": 0.19, "site_moments_μB": {"Cu": -0.53, "Am": 5.48, "Br1": -0.15, "Br2": -0.17}, "spin_polarisation_at_fermi_level_percent": 100, "whole_band_gap_of_the_insulating_spin_eV": 2.94, "with_spin_orbit": {"sizes_of_spin_moments_μB": {"Cu": 0.52, "Am": 5.22, "Br": 0.14}, "net_spin_moment_μB_per_formula_unit": 3.91}, "without_it_on_the_same_k_points": {"sizes_of_spin_moments_μB": {"Cu": 0.53, "Am": 5.48, "Br": 0.16}, "net_spin_moment_μB_per_formula_unit": 4.0}, "list_of_orders": [{"order": "the ground state's order (spins opposed in all of the Am–Cu pairs at 3.89 Å, all at 5.56 Å, all at 6.46 Å and none of the Cu–Cu pairs at 6.53 Å)", "energy_meV_per_magnetic_atom": 0}, {"order": "spins opposed in all of the Am–Cu pairs at 3.89 Å, all at 5.56 Å, none at 6.46 Å and all of the Cu–Cu pairs at 6.53 Å", "energy_meV_per_magnetic_atom": 2.3}, {"order": "spins opposed in half of the Am–Cu pairs at 3.89 Å, half at 5.56 Å, half at 6.46 Å and all of the Cu–Cu pairs at 6.53 Å", "energy_meV_per_magnetic_atom": 16.0}]}, "structure": {"cell": {"a": 6.928, "b": 11.08, "c": 6.643, "beta": 110.1}, "sites": [["Cu", "2a", 0, 0, 0], ["Am", "2d", 0, 0.5, 0.5], ["Br", "4i", 0.2589, 0, 0.7456], ["Br", "8j", 0.2097, 0.1602, 0.2285]], "relaxed_in": "r²SCAN+rVV10", "starting_structure": "a guess, made by putting other elements into a known structure and scaling its cell"}, "ground_state": {"method": "r²SCAN+rVV10", "program": "dft", "energy_above_hull_meV_per_atom": 94}, "notes_on_the_results": {"notes": ["By their coarse meshes of k-points, the list's energies can be several meV off.", "The magnetic order is undecided, since the lowest states are too close to rank with confidence. One of them has opposed spins and no net moment, and the values are for another. Spins are opposed in all of the Am–Cu pairs at 3.89 Å and in all at 5.56 Å. The pairs that Br bridges at over 140° are Am–Br–Cu at 5.56 Å (179°), all opposed.", "This is the lowest state found from 14 collinear starts. The list's distances and energies, per Cu or Am atom, are from rougher runs with fewer k-points, on the structure relaxed from parallel spins. Some spins of a parallel start turned over by themselves, so there is no relaxed parallel state to compare with. The list leaves out further states, from +16.5 up.", "It is a half-metal, with its gap in the minority spin. r²SCAN puts the filled 5f levels of americium too high and the empty ones too low, which can close a gap, and then makes its magnetic order and spin polarisation unreliable."]}}